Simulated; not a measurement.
{"formula": "LaRhP", "space_group": "P2_13", "property": "orbital make-up of the electronic states", "method": {"name": "r²SCAN, with Löwdin's projections of the states", "program": "our DFT code", "known_error": "In our tests on 61 crystals, our DFT code and VASP agreed within 0.05 eV on a centre and 1 point on a share nine times in ten, but another choice of orbitals often changes a share by 10 to 60% of itself, and typically moves a centre by 0.1 eV, or by 0.3 for an early metal's d and 0.7 for a metal's p."}, "notes": ["Our DFT code projects the states on free atoms' orbitals, made orthogonal by Löwdin's method, and our own script averages over energy, so counts and shares are approximate.", "A shell's centre is the mean energy of the middle 80% of its filled states, over all its element's atoms, and its marks are the means around their 10% and 90% points. Its count includes its share of the bonds, so a formally empty shell has one too.", "Energies are from the Fermi level, and states are counted down to −12 eV, or −17 for La 5d and P 3p. A shell may have gaps between its marks, so its centre is a mean and needn't be a level. Weight in a distant band can pull a mark far out, and the centre too.", "Densities of states are of both spins, and are converged to about 5%, except beside narrow peaks and in dips. Those at the Fermi level are averaged over about 0.1 eV, so beside a steep edge they take in its tail.", "The rest of the states lies in shells that aren't named, such as most elements' outer s, or in no orbital, as between the atoms. Most metals' empty p shells aren't projected on, so their neighbours' counts and shares take in part of that weight.", "The d shell of La is wide enough to take in part of the neighbours' states, so its weight in the filled states and at the Fermi level can be too high.", "The f shell of La is empty in the free atom, so its count is mixed in from other states, and its weight in the filled states and at the Fermi level depends much on the projection."], "caution": "The crystal's structure or ground state is in some doubt; see the notes after the results.", "structure": {"cell": {"a": 6.303}, "sites": [["La", "4a", 0.0972, 0.0972, 0.0972], ["Rh", "4a", 0.4168, 0.4168, 0.4168], ["P", "4a", 0.8236, 0.8236, 0.8236]], "relaxed_in": "r²SCAN", "starting_structure": "a calculated one from the Alexandria database"}, "values": {"filled_shells": {"La 5d": {"electrons_per_atom": 2.1, "centre_eV": -2.55, "lower_mark_eV": null, "upper_mark_eV": -0.5}, "La 4f": {"electrons_per_atom": 0.2, "centre_eV": -1.96, "lower_mark_eV": -5.5, "upper_mark_eV": -0.3}, "Rh 4d": {"electrons_per_atom": 8.4, "centre_eV": -2.8, "lower_mark_eV": -5.0, "upper_mark_eV": -1.2}, "P 3p": {"electrons_per_atom": 3.5, "centre_eV": -3.98, "lower_mark_eV": -5.4, "upper_mark_eV": -1.2}}, "states_at_the_fermi_level_per_eV_per_atom": 0.41, "mean_states_per_eV_per_atom_in_ranges_from_the_fermi_level": {"−1.5 to 0 eV": 0.61, "−0.3 to 0 eV": 0.53, "0 to 0.3 eV": 0.34, "0 to 1.5 eV": 0.55}, "shares_at_the_fermi_level_percent": {"La 5d": 38, "Rh 4d": 32, "P 3p": 17, "La 4f": 5, "the rest": 9}, "states_at_the_fermi_level_per_eV_per_atom_of_its_element": {"La 5d": 0.47, "La 4f": 0.056, "Rh 4d": 0.39, "P 3p": 0.21}}, "ground_state": {"method": "r²SCAN", "program": "our DFT code", "energy_above_hull_meV_per_atom": 8, "magnetic_order": "none"}, "notes_on_the_results": {"notes": ["Part of La 5d lies far down, among the s bands, which pull its lower mark down to −7.5 eV, so that isn't given as a value.", "Within 1.5 eV of the Fermi level the density of states, per eV and atom and averaged over about 0.1 eV, is highest (1.21) at −1.25 eV. It stays above half of that from −2.08 to −0.98 eV, which reaches beyond those 1.5 eV. Within 1.5 eV of the Fermi level it is lowest (0.26) at +0.75 eV.", "The remaining notes are on the crystal's structure and ground state.", "The crystal lies 8 meV per atom above another structure of this formula, one from the Materials Project in space group I4_1md."]}, "run_times": {"this_property": ["Our DFT code, r²SCAN single point with density of states (12 atoms, 6×6×6 k-mesh, 11×11×11 k-mesh for the density of states): 30 s on 16 vCPUs (AMD EPYC)."]}}